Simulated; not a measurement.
{"formula": "ZrNiSn", "space_group": "F-43m", "property": "the elastic constants, and the bulk, shear and Young's moduli", "method": {"name": "small strains, starting from the crystal as relaxed in r²SCAN+D3", "program": "our DFT code", "run_in": "r²SCAN+D3", "as_run": ["Our DFT code strained the relaxed crystal, in r²SCAN+D3."], "in_general": "The cell is strained slightly along each independent direction, its atoms are relaxed, and the elastic constants are read from the stresses, in the ground state's own method and magnetic order. The moduli are Hill's means for a dense polycrystal at 0 K. They say how a perfect crystal gives at first, and nothing of when it yields or breaks. Our DFT code, VASP or ABINIT gives the forces and stresses, and our own scripts fit the constants to them. Outside our DFT code they also relax the atoms, and they correct VASP's stress for its cutoff."}, "notes": ["Our DFT code strained the relaxed crystal, in r²SCAN+D3."], "values": {"bulk_modulus_in_GPa": 136, "shear_modulus_in_GPa": 84, "Young's_modulus_in_GPa": 209}, "structure": {"cell": {"a": 6.085}, "sites": [["Zr", "4a", 0, 0, 0], ["Ni", "4c", 0.25, 0.25, 0.25], ["Sn", "4b", 0.5, 0.5, 0.5]], "relaxed_in": "r²SCAN+D3", "starting_structure": "a calculated one from the Materials Project"}, "notes_on_the_results": {"notes": ["Elastic constants in GPa (atoms relaxed under strains of about 1%): C₁₁ = 266, C₁₂ = 71.1, C₄₄ = 75.6.", "A polycrystal, by Hill's mean: bulk modulus 136 GPa, shear modulus 83.8 GPa, Young's modulus 209 GPa, Poisson's ratio 0.24."]}, "run_times": {"this_calculation": ["Our DFT code, r²SCAN+D3 relaxation in a fixed cell for the elastic constants, 2 runs (3 atoms, 1,024 k-points, 5 steps): 73 to 90 s each on 4 vCPUs (AMD EPYC)."]}}